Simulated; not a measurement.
{"formula": "Na5Nb2F13", "space_group": "C2/m", "property": "electric field gradients and quadrupole couplings", "method": {"name": "r²SCAN", "program": "dft", "known_error": "In our tests on 74 crystals, none a known magnet or with a U, 83 quadrupole couplings lay typically 10% from the measured ones, but small ones can be far off, and in four salts with nearly degenerate d orbitals Fe's Mössbauer splittings were mostly 1.6 to 3 times too large."}, "notes": ["The gradients are for atoms at rest. Vzz is the tensor's principal value of largest size. A coupling is the size of eQVzz/h, for the isotope's tabulated quadrupole moment Q (Stone, IAEA, INDC(NDS)-0833, 2021). A site's number counts its element's sites in the structure's order.", "The gradients are those of the magnetic state, whose order, uneven filling of the orbitals or slight distortion can give a site a gradient or an asymmetry that the structure's symmetry forbids. Where it makes a site's atoms differ, the largest is given. An NQR line leaves out the hyperfine field of that order, which would split it.", "The remaining notes are on the crystal's structure and ground state.", "r²SCAN can choose the wrong magnetic order, or give one to a crystal that really has none."], "caution": "Some of these results are doubtful; see the notes after them.", "structure": {"cell": {"a": 11.402, "b": 5.492, "c": 8.328, "beta": 96.83}, "sites": [["Na", "2a", 0, 0, 0], ["Na", "4i", 0.1631, 0, 0.4268], ["Na", "4i", 0.2789, 0, 0.8511], ["Nb", "4i", 0.4266, 0, 0.2582], ["F", "2d", 0, 0.5, 0.5], ["F", "8j", 0.0578, 0.257, 0.2474], ["F", "8j", 0.1339, 0.2735, 0.9267], ["F", "8j", 0.182, 0.2597, 0.6448]], "relaxed_in": "r²SCAN", "starting_structure": "a calculated one from the Open Quantum Materials Database"}, "values": {"sites": {"Na1": {"Vzz_1e21_V_per_m2": 1.15, "asymmetry": 0.05, "Vzz_axis": "at 83° to its shortest bond (to F)", "isotope": "23Na", "quadrupole_coupling_size_MHz": 2.88, "highest_NQR_line_MHz": 1.44}, "Na2": {"Vzz_1e21_V_per_m2": 0.91, "asymmetry": 0.03, "Vzz_axis": "at 78° to its shortest bond (to F)", "isotope": "23Na", "quadrupole_coupling_size_MHz": 2.3, "highest_NQR_line_MHz": 1.15}, "Na3": {"Vzz_1e21_V_per_m2": 0.39, "asymmetry": 0.83, "Vzz_axis": "at 79° to its shortest bond (to F)", "isotope": "23Na", "quadrupole_coupling_size_MHz": 0.978, "highest_NQR_line_MHz": 0.542}, "Nb": {"Vzz_1e21_V_per_m2": 14.5, "asymmetry": 0.35, "isotope": "93Nb", "quadrupole_coupling_size_MHz": 112, "highest_NQR_line_MHz": 18.5}, "F1": {"Vzz_1e21_V_per_m2": 12.0, "asymmetry": 0.4}, "F2": {"Vzz_1e21_V_per_m2": 6.11, "asymmetry": 0.86}, "F3": {"Vzz_1e21_V_per_m2": 8.43, "asymmetry": 0.18}, "F4": {"Vzz_1e21_V_per_m2": 6.02, "asymmetry": 0.76}}}, "ground_state": {"method": "r²SCAN", "program": "dft", "energy_above_hull_meV_per_atom": 1, "magnetic_order": "antiferromagnetic"}, "notes_on_the_results": {"notes": ["Where the asymmetry is near 1, Vzz's sign and axis say little.", "The remaining notes are on the crystal's structure and ground state.", "Without a U, the gap in r²SCAN of a compound with moments on an open d shell can be several times too narrow."]}, "run_times": {"this_property": ["r²SCAN single point with electric field gradients (40 atoms, 96 k-points, spin-polarised): 72 s on 16 vCPUs (AMD EPYC)."]}}